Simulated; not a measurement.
{"formula": "CuGeO3", "space_group": "Pmma", "property": "magnetic ordering temperature, exchange couplings and magnons", "method": {"name": "r²SCAN+rVV10 fit to collinear orders' energies, with a classical Monte Carlo", "program": "Our DFT code and UppASD 6.0.2", "known_error": "On insulators in our tests, it came within a quarter of the measured ordering temperature for 8 of 17, and was mostly too high."}, "notes": ["The couplings are from the energies of collinear orders, with the relaxed crystal held. 17 runs were made, in cells of up to 20 atoms. The k-meshes have 40 to 80 points.", "The Curie–Weiss temperature is much rougher than an ordering temperature, and can have the wrong sign where couplings compete.", "With the same couplings, quantum spins S would have mean-field and Curie–Weiss temperatures (S + 1)/S times as large as these classical ones.", "The remaining notes are on the crystal's structure and ground state.", "Without a U, the gap in r²SCAN+rVV10 of a compound with moments on an open d shell can be several times too narrow.", "r²SCAN+rVV10 can choose the wrong magnetic order, or give one to a crystal that really has none."], "caution": "Some of these results are doubtful; see the notes after them.", "structure": {"cell": {"a": 8.23, "b": 2.947, "c": 4.819}, "sites": [["Cu", "2a", 0, 0, 0], ["Ge", "2f", 0.25, 0.5, 0.4337], ["O", "2e", 0.25, 0, 0.6403], ["O", "4j", 0.0776, 0.5, 0.2222]], "relaxed_in": "r²SCAN+rVV10", "starting_structure": "a measured one from the Crystallography Open Database"}, "values": {"neel_temperature_K": null}, "measured": ["Measurements find no magnetic order, by magnetic susceptibility, on a single crystal (with a spin-Peierls singlet ground state; Chen et al., Nature Communications, 2021)."], "ground_state": {"method": "r²SCAN+rVV10", "program": "our DFT code", "energy_above_hull_meV_per_atom": 61, "magnetic_order": "antiferromagnetic"}, "notes_on_the_results": {"notes": ["This fit gave KCuF₃ five times its measured temperature, so with spins on Cu none of the figures below is given as a value.", "They are fitted to E = −Σ J e·e over pairs of unit vectors, so a positive J favours parallel spins. There are 7 couplings, out to 7.0 Å, which take in those of longer bonds. The fit has no separate term for one bond within that reach. The fit misses the energies by 0.01 meV per spin, where those energies span 27 meV per spin. The spins are Cu 1.0 μB, by the orders' net moments.", "The chief couplings in meV, each with the first atom's number of such neighbours and how their spins lie: Cu–Cu −12.0 (2 at 2.95 Å, opposed), −1.1 (2 at 4.11 Å, opposed), −0.02 (2 at 4.82 Å, parallel), +0.03 (4 at 5.06 Å, parallel), +0.08 (4 at 5.65 Å, opposed), 0.00 (4 at 6.34 Å, opposed), +0.14 (8 at 6.99 Å, parallel).", "All of one atom's couplings add up to: Cu +27.1 meV. In such a sum each counts as positive where it favours this order. In the model, parallel spins lie 26 meV per spin above this order, with the structure held.", "In the model this order is stable against every small turn, so no spiral, canting or other order lies lower.", "In a classical Monte Carlo (UppASD) it orders at 43 K, against 105 K in mean field. The Curie–Weiss temperature is −96 K.", "Magnons, by UppASD's linear spin-wave theory without anisotropy: their band is 54 meV wide, and long waves travel at 23 km/s in the fastest direction and 6.4 in the slowest.", "The remaining notes are on the crystal's structure and ground state.", "An estimate puts this formula's other structure higher. It rests on a stored DFT result in VASP's r²SCAN+rVV10, shifted by a fit to the scale of our DFT code's r²SCAN+rVV10. Only the shift depends on a structure that a learned potential relaxed."]}, "run_times": {"this_property": ["Our DFT code, r²SCAN+rVV10 single point, 17 runs (spin-polarised): from 26 s (20 atoms, 54 k-points) to 74 s (20 atoms, 48 k-points) on 4 vCPUs, summing to 15 min.", "UppASD, classical Heisenberg Monte Carlo temperature scan with the model's ground state and spin waves (4 spins and 52 couplings per cell, supercells of some thousands of spins): 20 s on 16 vCPUs (AMD EPYC).", "Together these used 65 vCPU-minutes."]}}